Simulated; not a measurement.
{"molecule": "BaCl", "what": "The cross section and rate for the ionisation of barium monochloride by electrons, with its polarisability, in the gas", "formula": "BaCl", "about": "Each species is calculated as one molecule in vacuum, in its lowest form found. Molecules are chosen to fill series, and some have never been made.", "series": ["The ions of MCl, in the gas", "The ions of BaX, in the gas"], "method": {"structure": "The lowest form found of the neutral, a doublet, from starts that the learned potential OrbMol-v2 proposed. It was relaxed in ωB97X-D3(BJ), in PySCF.", "cross_section": "The binary-encounter-Bethe (BEB) model of Kim and Rudd (Phys. Rev. A 50, 3954), a formula with no fitted constant, on the binding and kinetic energies of Hartree–Fock orbitals from PySCF 2.15.1. Those are in def2-TZVP. The level with the largest share (89%) of the orbital that ωB97X-D3(BJ)'s ion lacks is moved to ωB97M-V's vertical ionisation energy, as is any that lies above that, and the others keep Hartree–Fock's energies, which are often too deep. The rates depend strongly on those levels, so they're rougher than the peak. It's the total over all the ions that a collision gives, but leaves out excitation followed by autoionisation. Orbitals of like energies are listed together. Atoms beyond Ne have that basis uncontracted, and SBKJC core potentials, after Huo and Kim (Chem. Phys. Lett. 319, 576). Ionisation from those cores is left out. Ba's 5p shell would add 12% to BaF2's peak.", "on_G₀W₀'s_levels": "The same sum, on ωB97X-D3(BJ)'s orbitals in that basis, with their binding energies from PySCF's G₀W₀ (density-fitted, by analytic continuation), and with no level moved. Each estimates a band of the photoelectron spectrum, without spin–orbit coupling, though beyond about 20 eV a real band often breaks up into satellites. Levels that DFT puts deeper than 40 eV only keep DFT's energies, and are marked so. A level's make-up is Löwdin's, in the free atoms' orbitals. Each spin has levels of its own, which only roughly stand for the ion's multiplets.", "dipole_and_polarisability": "ωB97M-V without its VV10 term, in PySCF, with all electrons in x2c-TZVPPall and diffuse functions. The polarisability is the electronic part alone, from the dipole in small static fields."}, "checks_against_measurements": ["On 13 measured peak cross sections of main-group molecules (etchants, CO2 and halides of Si, Ga, Ge and Sn), BEB on Hartree–Fock's levels is off by a mean of 1.54 Å² (20.6%), and it misses the limits that were set beforehand (20% in values, 50% in their differences, and 85% of those with the right sign). Its mean signed error is -9.8%, and its largest is 3.71 Å². Its differences between related molecules are 38% off, and 10 of the 11 that are clearly not zero have the right sign. On those 13, BEB on G₀W₀'s levels is off by 22.7%, and misses the limits too. On 7 more (alcohols, oxides of nitrogen and C2H2), which are too few to judge, the two are off by 12.5% and 20.6%, or 16.1% and 19.5% with a rough value for SiMe4.", "The rates, and the cross sections away from the peak, aren't checked.", "On 240 measured photoelectron bands up to 20 eV, of 50 small closed-shell molecules with no metal (matched in order), G₀W₀ is off by a mean of 0.24 eV (1.6%) and at most 1.0 eV, which passes the limit of 3% that was set beforehand. On 58 measured first bands of closed shells, many with heavy atoms, G₀W₀ is off by a mean of 0.15 eV (1.3%) and at most 0.5 eV, which passes the limit of 3% that was set beforehand. Radicals' aren't checked.", "On 16 measured polarisabilities (of hydrides, halides, three metallocenes and OsO4), ωB97M-V is off by a mean of 0.31 Å³ (3.6%), which passes the limit of 6% that was set beforehand, as do its trends. It had no case like this one, so this counts as unchecked."], "vertical_ionisation_energy_eV": {"ωB97M-V": 4.87, "PBE0-D3(BJ)": 5.01, "r²SCAN-D4": 4.91, "B2GP-PLYP-D3(BJ)": 5.0, "CCSD(T)": 5.0}, "Hartree–Fock_orbitals_[binding_eV,kinetic_eV,electrons]": [[4.9, 2.1, 1, "moved to the ionisation energy"], [10.9, 21.2, 4], [11.3, 22.5, 2], [26.8, 14.5, 2]], "BEB_cross_section_Å²": {"8 eV": 3.22, "10 eV": 4.35, "12 eV": 5.4, "15 eV": 7.04, "20 eV": 8.68, "30 eV": 9.88, "50 eV": 9.86, "70 eV": 9.11, "100 eV": 7.97, "200 eV": 5.51, "500 eV": 2.93, "1000 eV": 1.7}, "its_peak": {"eV": 38, "Å²": 10.1}, "BEB_rate_coefficient_for_Maxwellian_electrons_m³_per_s": {"kT = 2 eV": {"value": 6.8e-15, "with_the_methods'_highest_and_lowest_ionisation_energies": [6.1e-15, 6.8e-15]}, "kT = 3 eV": {"value": 2e-14, "with_the_methods'_highest_and_lowest_ionisation_energies": [1.8e-14, 2e-14]}, "kT = 5 eV": {"value": 5.5e-14, "with_the_methods'_highest_and_lowest_ionisation_energies": [5.2e-14, 5.5e-14]}, "kT = 10 eV": {"value": 1.4e-13, "with_the_methods'_highest_and_lowest_ionisation_energies": [1.3e-13, 1.4e-13]}}, "on_G₀W₀'s_levels": {"G₀W₀_levels_[binding_eV,kinetic_eV,electrons,make-up]": [[5.1, 2.2, 1, "84% Ba 6s"], [10.3, 21.3, 4, "98% Cl 3p"], [10.7, 22.6, 2, "96% Cl 3p"], [22.6, 14.6, 2, "97% Cl 3s"]], "BEB_cross_section_Å²": {"8 eV": 2.65, "10 eV": 3.75, "12 eV": 5.1, "15 eV": 6.88, "20 eV": 8.66, "30 eV": 10.1, "50 eV": 10.2, "70 eV": 9.47, "100 eV": 8.3, "200 eV": 5.75, "500 eV": 3.05, "1000 eV": 1.78}, "its_peak": {"eV": 40, "Å²": 10.4}, "BEB_rate_coefficient_for_Maxwellian_electrons_m³_per_s": {"kT = 2 eV": 5.6e-15, "kT = 3 eV": 1.8e-14, "kT = 5 eV": 5.2e-14, "kT = 10 eV": 1.4e-13}, "agreement": "Its first level, at 5.11 eV, is 5% above ωB97M-V's vertical ionisation energy. Its peak is 3% above that on Hartree–Fock's levels, and its rate at kT = 3 eV is 12% below theirs."}, "in_ωB97M-V": {"dipole_moment_D": 4.39, "mean_polarisability_Å³": 37.4}, "atoms_in_ωB97X-D3(BJ)_Å": "Ba 0.000 0.000 0.000; Cl -2.179 0.705 1.321", "run_times": ["ωB97X-D3(BJ) relaxations of a neutral species, with its vibrations, and its single points in four functionals and with spin–orbit coupling, and its ions at that structure, its Hartree–Fock orbitals and its dipole in small fields, in PySCF (2 atoms): 128 s on 4 vCPUs (AMD EPYC).", "ωB97X-D3(BJ) single points of a neutral and its cation, with the neutral's Hartree–Fock orbitals and G0W0 levels, in PySCF (2 atoms): 19 s on 4 vCPUs (AMD EPYC)."]}